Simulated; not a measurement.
{"material": "amorphous SiO₂/largely crystalline HfO₂ with an oxide layer of 75% Sn and 25% Tm", "family": "dipole layers between amorphous silica and largely crystalline hafnia", "design": {"dopant": "Sn", "codopant": "Tm", "share": 25}, "added_cations_1e14_per_cm2": {"Sn": 5.44, "Tm": 1.81}, "method": "Learned potentials made this structure. NEP89 quenched the two films, and PET-MAD relaxed them, and then, with every mass set to 25 u, melted the middle of the stack at 5000 K, held it at 3200 K for 4.5 ps, cooled it to 1400 K in 9 ps and then to 100 K, and relaxed it. r²SCAN in our DFT code at 500 eV (PAW, Γ point, dipole correction) then relaxed it for up to 12 steps, towards 0.12 eV/Å. Atoms tagged 0 stayed where the potentials put them, and those tagged 2 moved as one body. The undoped stacks' and crystalline oxides' values were calculated beforehand in our DFT code, with the same PAW files. A threshold shift is the vacuum step of a blank, which is the same stack with a layer of HfO₂, less this stack's. The learned potential is poor for open 4f shells, so it melted Lu in place of Tm, and only the DFT relaxation tells the two apart. There Tm is trivalent, with its 4f electrons held in the core, so their levels are left out of the gap.", "check_against_measurements": "This method missed its check: for six elements, differences between mean shifts were 0.32 V off, where 0.25 was allowed and predicting no change gives 0.44. That supports a large change's direction, and not its size. The other quantities are unchecked. No measured shift was compared for Sn. No measured shift was compared for Tm.", "limits": "There is no silicon channel, gate metal or fixed charge, and the layer was put at the interface by hand. The potentials have no explicit long-range electrostatics. PET-MAD's energies favour large dipoles more than r²SCAN's do, so it probably exaggerates differences between layers. The slab's free faces can set its gap. The melt's height is fixed by an assumed volume for each oxide, which the added thickness mostly repeats.", "note": "This is one small glass. Its step scatters from glass to glass by 0.6 to 1.2 V, depending on the layer, so only the mean of many is a prediction. A state's shares are as our DFT code divides it among the atoms, and another division would give other shares.", "caution": "Some of these results are doubtful; see the notes after them.", "zero_of_the_shifts": "The blank only adds HfO₂ to HfO₂, which should shift nothing, yet its vacuum step lies 0.26 ± 0.05 V from that of the stack with no layer, for an unknown cause. So the zero of these shifts is unsure by about that much, and those from the blank were mostly more negative than the measured ones. This layer's mean shift is negative from the blank and positive from the stack with no layer, so the calculation doesn't show which way it moves a threshold.", "threshold_shift_of_all_cells_V": {"mean": -0.07, "standard_error": 0.075, "cells": 117, "mean_from_the_stack_with_no_layer": 0.19}, "r2SCAN": {"vacuum_step_hafnia_less_silica_eV": -2.476, "slab_gap_eV": 3.025, "highest_filled_state_shares": {"Si": 0.03, "O": 0.96, "Hf": 0.0, "Sn": 0.01, "Tm": 0.0}, "lowest_empty_state_shares": {"Si": 0.01, "O": 0.55, "Hf": 0.13, "Sn": 0.29, "Tm": 0.02}, "threshold_shift_V": 0.635, "largest_force_left_eV_per_angstrom": 0.229, "dopants": {"Sn": {"effective_coordination_number": 5.15, "oxygen_bond_angstrom": 2.04, "share_of_its_oxygens_on_Si": 0.3, "share_of_its_oxygens_on_Hf": 0.63}, "Tm": {"effective_coordination_number": 5.64, "oxygen_bond_angstrom": 2.269, "share_of_its_oxygens_on_Si": 0.38, "share_of_its_oxygens_on_Hf": 0.69}}, "Si_O_Si_bridges": 40, "oxygens_on_one_Si": 16, "O_O_bonds": 0}, "structure_from_the_learned_potentials": {"cell_angstrom": [10.5, 10.5, 29.0], "elements": "Si O O O O Si Si O O O Si O Si O O Si Si O Si Si O O O O O O O Si O O Si O O O O O O O Si O Si Si O O Si O Si O O O O Si O O O O Si O O O Si O O Si O O Si O O Si Si Si O O O O Hf O O Hf Hf O O O O O Hf O O O O O Hf O O O Hf O O O O O O Hf O O Hf Hf Hf O O O O O Hf O O Hf Hf Hf O O Hf O O Hf O O O O Hf Hf O O Hf O Hf O Hf Hf O Hf Hf O Sn Sn O Tm O Sn O O Tm O O Sn O O O O O Sn O O Sn O O", "tags": "11111010010010001101010101001101001111001001101010010010000111100101101111211121121112111212112221221111212212122111111222222121212211222212222211111111111111111111111", "positions_angstrom": [[8.72, 8.161, 14.68], [8.472, 8.19, 13.105], [3.374, 8.716, 11.394], [1.726, 0.42, 11.841], [8.942, 9.59, 15.374], [1.683, 9.349, 5.814], [9.313, 6.583, 9.522], [3.358, 4.165, 8.41], [4.925, 0.256, 5.571], [8.706, 7.67, 10.557], [9.61, 0.079, 5.998], [5.833, 0.377, 8.038], [4.182, 2.702, 11.28], [0.012, 7.313, 8.69], [5.95, 8.423, 5.242], [5.747, 9.278, 8.308], [8.558, 2.023, 9.898], [4.949, 4.158, 11.196], [7.364, 8.308, 6.086], [8.217, 3.964, 12.064], [2.105, 6.207, 7.657], [3.152, 2.908, 12.525], [8.967, 1.576, 5.82], [1.381, 2.496, 14.986], [4.511, 8.769, 7.363], [5.428, 8.716, 9.796], [7.072, 8.589, 7.669], [4.584, 9.181, 5.768], [10.08, 1.537, 10.342], [5.274, 1.588, 11.701], [1.116, 0.447, 8.119], [7.48, 2.685, 12.779], [8.209, 4.13, 6.51], [3.106, 8.949, 5.091], [0.302, 7.244, 12.277], [5.121, 6.774, 11.733], [7.165, 5.208, 12.267], [7.568, 0.981, 10.663], [8.014, 2.541, 6.742], [8.266, 6.064, 8.41], [9.516, 8.172, 11.864], [0.682, 6.831, 7.285], [0.907, 7.991, 6.207], [3.657, 0.079, 13.512], [6.823, 1.348, 12.076], [1.533, 2.036, 8.104], [0.447, 0.242, 10.855], [8.243, 2.182, 8.314], [1.952, 5.046, 10.364], [2.145, 10.183, 7.126], [6.48, 2.259, 6.334], [2.753, 9.776, 12.45], [10.131, 0.107, 7.556], [10.202, 5.732, 6.629], [9.664, 4.25, 12.731], [7.892, 6.78, 5.917], [8.597, 5.654, 6.861], [3.987, 2.076, 7.144], [8.492, 9.428, 5.678], [9.88, 5.36, 10.338], [5.536, 5.278, 12.227], [3.716, 6.689, 9.524], [8.244, 3.476, 10.511], [5.31, 1.259, 6.775], [0.48, 10.253, 5.12], [3.528, 2.162, 9.879], [3.064, 2.584, 8.342], [1.196, 10.204, 9.529], [7.04, 0.249, 13.226], [2.675, 5.5, 8.977], [4.397, 7.7, 10.584], [10.413, 2.833, 15.655], [10.433, 2.505, 17.255], [6.983, 5.018, 16.422], [1.947, 9.293, 22.096], [9.132, 10.162, 18.205], [8.878, 5.881, 16.297], [3.707, 8.038, 20.051], [8.946, 9.293, 22.094], [3.681, 9.42, 18.427], [1.969, 6.829, 19.747], [3.698, 8.967, 23.908], [1.811, 0.044, 18.32], [8.956, 4.968, 18.261], [0.186, 0.068, 20.342], [1.943, 1.32, 21.894], [0.357, 3.946, 18.604], [0.21, 5.364, 20.242], [3.638, 5.448, 20.147], [5.446, 4.041, 22.094], [7.162, 0.148, 20.279], [8.947, 4.045, 22.098], [3.592, 4.41, 18.308], [1.055, 9.295, 15.98], [3.696, 1.274, 23.848], [0.195, 6.526, 23.859], [3.698, 10.406, 22.378], [7.554, 2.439, 19.153], [7.197, 6.525, 23.854], [1.948, 4.045, 22.093], [0.168, 7.924, 19.705], [5.154, 0.528, 18.138], [5.374, 8.323, 18.126], [5.462, 6.993, 19.715], [0.199, 3.715, 23.907], [7.382, 7.779, 19.565], [5.446, 7.82, 23.484], [0.196, 10.408, 22.379], [6.915, 4.229, 18.463], [7.195, 3.715, 23.909], [10.465, 2.514, 19.907], [0.196, 8.968, 23.907], [8.944, 1.321, 21.897], [3.706, 0.385, 20.19], [2.326, 0.176, 15.066], [5.306, 5.659, 18.139], [3.677, 1.888, 15.324], [8.975, 1.032, 19.72], [9.057, 6.686, 19.692], [8.946, 7.821, 23.485], [8.948, 6.572, 21.9], [3.698, 6.525, 23.856], [5.446, 2.569, 23.484], [5.444, 1.32, 21.898], [0.196, 1.275, 23.85], [1.756, 1.292, 19.833], [7.195, 8.966, 23.908], [2.156, 8.019, 18.082], [5.444, 6.568, 21.9], [3.733, 7.036, 15.397], [8.946, 2.57, 23.483], [1.946, 7.822, 23.488], [6.521, 10.019, 15.935], [7.106, 5.299, 20.148], [0.197, 5.16, 22.385], [5.447, 9.291, 22.092], [3.697, 5.158, 22.383], [7.197, 1.274, 23.855], [2.994, 3.637, 14.321], [7.197, 5.157, 22.382], [1.945, 6.572, 21.903], [1.947, 2.57, 23.48], [7.198, 10.408, 22.381], [3.696, 3.716, 23.908], [5.16, 0.937, 16.178], [5.648, 1.429, 19.809], [7.526, 7.371, 15.546], [7.419, 8.846, 17.482], [1.784, 5.402, 18.191], [7.857, 0.769, 14.948], [3.845, 4.361, 16.252], [2.291, 2.96, 18.838], [1.702, 7.282, 14.688], [9.285, 7.435, 17.636], [1.843, 5.244, 13.598], [0.651, 5.299, 11.864], [4.951, 4.928, 13.772], [1.838, 9.061, 13.624], [3.651, 9.992, 16.361], [9.966, 7.115, 15.023], [6.705, 2.155, 15.91], [5.193, 5.801, 15.679], [9.436, 1.892, 14.823], [5.131, 3.208, 19.016], [0.372, 9.083, 17.861], [10.115, 4.448, 15.719], [9.964, 9.697, 11.572]]}, "structure_after_r2SCAN": {"cell_angstrom": [10.5, 10.5, 29.0], "elements": "Si O O O O Si Si O O O Si O Si O O Si Si O Si Si O O O O O O O Si O O Si O O O O O O O Si O Si Si O O Si O Si O O O O Si O O O O Si O O O Si O O Si O O Si O O Si Si Si O O O O Hf O O Hf Hf O O O O O Hf O O O O O Hf O O O Hf O O O O O O Hf O O Hf Hf Hf O O O O O Hf O O Hf Hf Hf O O Hf O O Hf O O O O Hf Hf O O Hf O Hf O Hf Hf O Hf Hf O Sn Sn O Tm O Sn O O Tm O O Sn O O O O O Sn O O Sn O O", "tags": "11111010010010001101010101001101001111001001101010010010000111100101101111211121121112111212112221221111212212122111111222222121212211222212222211111111111111111111111", "positions_angstrom": [[8.236, 7.804, 14.476], [8.275, 8.131, 12.933], [3.437, 8.736, 11.437], [1.749, 0.426, 11.859], [8.262, 9.139, 15.369], [1.683, 9.349, 5.814], [9.292, 6.618, 9.49], [3.358, 4.165, 8.41], [4.925, 0.256, 5.571], [8.718, 7.763, 10.465], [9.61, 0.079, 5.998], [5.833, 0.377, 8.038], [4.145, 2.665, 11.213], [0.012, 7.313, 8.69], [5.95, 8.423, 5.242], [5.747, 9.278, 8.308], [8.547, 1.982, 9.871], [4.904, 4.109, 11.082], [7.364, 8.308, 6.086], [8.108, 3.831, 12.04], [2.105, 6.207, 7.657], [3.08, 2.824, 12.428], [8.967, 1.576, 5.82], [0.792, 2.239, 14.367], [4.511, 8.769, 7.363], [5.439, 8.719, 9.797], [7.072, 8.589, 7.669], [4.584, 9.181, 5.768], [10.056, 1.527, 10.396], [5.194, 1.509, 11.601], [1.116, 0.447, 8.119], [7.388, 2.508, 12.691], [8.209, 4.13, 6.51], [3.106, 8.949, 5.091], [0.174, 7.178, 12.335], [5.158, 6.744, 11.663], [7.085, 5.082, 12.281], [7.527, 0.9, 10.523], [8.014, 2.541, 6.742], [8.266, 6.064, 8.41], [9.459, 8.18, 11.83], [0.682, 6.831, 7.285], [0.907, 7.991, 6.207], [3.571, 0.094, 13.622], [6.74, 1.212, 11.91], [1.533, 2.036, 8.104], [0.449, 0.242, 10.881], [8.243, 2.182, 8.314], [1.875, 5.052, 10.335], [2.145, 10.183, 7.126], [6.48, 2.259, 6.334], [2.78, 9.779, 12.47], [10.131, 0.107, 7.556], [10.202, 5.732, 6.629], [9.554, 4.117, 12.7], [7.892, 6.78, 5.917], [8.597, 5.654, 6.861], [3.987, 2.076, 7.144], [8.492, 9.428, 5.678], [9.751, 5.366, 10.338], [5.464, 5.222, 12.137], [3.678, 6.705, 9.547], [8.177, 3.42, 10.481], [5.31, 1.259, 6.775], [0.48, 10.253, 5.12], [3.482, 2.11, 9.844], [3.064, 2.584, 8.342], [1.174, 10.211, 9.543], [6.872, -0.026, 12.911], [2.675, 5.5, 8.977], [4.413, 7.706, 10.574], [9.981, 2.432, 15.328], [10.372, 1.992, 16.841], [6.447, 4.659, 16.14], [1.291, 8.99, 21.679], [8.474, 9.884, 17.87], [8.31, 5.516, 15.992], [2.996, 7.72, 19.618], [8.289, 8.99, 21.678], [3.034, 9.104, 18.008], [1.3, 6.497, 19.302], [3.041, 8.664, 23.492], [1.158, -0.311, 17.973], [8.351, 4.625, 17.948], [-0.468, -0.221, 19.947], [1.286, 1.018, 21.478], [-0.23, 3.635, 18.076], [-0.379, 5.056, 19.814], [3.012, 5.153, 19.732], [4.79, 3.739, 21.678], [6.483, -0.17, 19.862], [8.291, 3.742, 21.681], [3.004, 4.084, 17.933], [0.327, 9.146, 15.616], [3.04, 0.971, 23.432], [-0.461, 6.224, 23.442], [3.042, 10.103, 21.961], [6.924, 2.081, 18.655], [6.54, 6.222, 23.437], [1.291, 3.742, 21.676], [-0.484, 7.616, 19.31], [4.554, 0.152, 17.665], [4.722, 7.982, 17.761], [4.796, 6.687, 19.338], [-0.457, 3.412, 23.491], [6.722, 7.459, 19.237], [4.79, 7.518, 23.068], [-0.461, 10.105, 21.962], [6.306, 3.904, 18.11], [6.539, 3.412, 23.493], [9.774, 2.216, 19.388], [-0.461, 8.666, 23.491], [8.288, 1.018, 21.481], [3.069, 0.085, 19.758], [1.579, 0.05, 14.91], [4.72, 5.356, 17.774], [2.859, 1.692, 15.513], [8.315, 0.747, 19.356], [8.394, 6.345, 19.32], [8.289, 7.518, 23.068], [8.291, 6.27, 21.484], [3.041, 6.222, 23.44], [4.789, 2.267, 23.067], [4.788, 1.017, 21.481], [-0.46, 0.972, 23.434], [1.088, 1.014, 19.415], [6.538, 8.664, 23.492], [1.441, 7.678, 17.587], [4.788, 6.265, 21.484], [3.318, 6.905, 15.214], [8.29, 2.267, 23.067], [1.289, 7.519, 23.072], [5.842, 9.585, 15.517], [6.492, 4.977, 19.788], [-0.46, 4.857, 21.969], [4.791, 8.989, 21.676], [3.041, 4.856, 21.966], [6.541, 0.971, 23.438], [2.52, 3.372, 14.18], [6.54, 4.854, 21.966], [1.289, 6.27, 21.487], [1.29, 2.267, 23.064], [6.541, 10.105, 21.964], [3.04, 3.413, 23.492], [4.457, 0.495, 15.591], [4.962, 1.063, 19.344], [6.964, 6.911, 15.083], [6.759, 8.584, 17.189], [1.196, 5.083, 17.723], [7.298, 0.357, 14.766], [3.384, 4.185, 15.893], [1.702, 2.732, 18.617], [1.322, 7.197, 14.537], [8.556, 7.105, 17.317], [1.552, 5.088, 13.562], [0.513, 5.219, 11.802], [4.76, 4.879, 13.582], [1.728, 9.012, 13.494], [2.922, 9.633, 16.021], [9.474, 6.764, 14.853], [6.006, 1.742, 15.431], [4.764, 5.66, 15.424], [8.941, 1.402, 14.733], [4.523, 2.893, 18.669], [-0.318, 8.793, 17.511], [9.601, 3.997, 15.697], [10.003, 9.693, 11.66]]}, "notes_on_the_results": {"known_limit": "Where our DFT code holds a lanthanide's 4f shell in the core, it uses pslibrary's PAW files with an added f projector. That projector was set by agreement with VASP, so a repeat in VASP isn't wholly independent. "}, "run_times": ["melt and quench of 2 cells with the learned potential PET-MAD, 64 runs (167 atoms): 2,134 to 5,450 s each on 4 vCPUs (AMD EPYC, Intel Xeon).", "r²SCAN relaxation in our DFT code, 127 runs (167 atoms): 148 to 1,973 s each on 16 vCPUs (AMD EPYC, Intel Xeon).", "HSE06 single point in our DFT code, 4 runs (167 atoms): 492 to 807 s each on 16 vCPUs (AMD EPYC)."]}